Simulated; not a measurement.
{"formula": "ScAu3", "space_group": "Pmmn", "property": "relaxed structure and formation energy", "method": {"name": "r²SCAN", "program": "our DFT code", "known_error": "On alloys and other crystals with few anions or none in our tests, it missed measured formation enthalpies by 0.05 eV per atom and volumes by 1.5% on average."}, "notes": ["A learned potential took the relaxation's first steps, and DFT finished it. No distortion of lower symmetry was looked for, except any that an order of spins or orbitals brings, so the crystal may be unstable against one.", "The values with spin–orbit coupling rest on a further run, with no atom moved. All the others leave it out. In our tests on six compounds, our DFT code and VASP differed by 0.01 eV per atom on average in the coupling's effect on the formation energy.", "The hull is built from a list of measured and predicted phases of these elements, in the same method. Most of those were relaxed by a learned potential and then loosely by DFT, which in a few left the potential's cell as it was.", "In our tests the cohesive energies of 22 transition metals missed by 0.4 eV per atom on average, and a compound carries its elements' errors in proportion.", "The states at the Fermi level are averaged over about 0.1 eV.", "A label such as Au1 counts that element's sites, in the structure's order.", "The formation energy is relative to hcp Sc (ferromagnetic in r²SCAN, unlike the real metal; the moments lower it by about 40 meV per atom) and fcc Au."], "caution": "Some of these results are doubtful; see the notes after them.", "values": {"formation_energy_eV_per_atom": -0.682, "energy_above_hull_meV_per_atom": 10, "cohesive_energy_eV_per_atom": 4.26, "band_gap_eV": 0.0, "states_at_fermi_level_per_eV_per_atom": 0.38, "unenhanced_sommerfeld_coefficient_mJ_per_K2_per_mol_of_atoms": 0.9, "density_g_per_cm3": 14.72, "volume_Å3_per_atom": 17.94, "magnetic_order": "none", "formation_energy_with_spin_orbit_eV_per_atom": -0.699, "band_gap_with_spin_orbit_eV": 0.0, "states_at_fermi_level_with_spin_orbit_per_eV_per_atom": 0.39, "dimensions_of_bonding": 3, "is_polar": false, "nearest_neighbours_Å": {"Au–Au": 2.88, "Sc–Au": 2.88}, "neighbours": {"Sc": "12 Au (4 at 2.88, 4 at 2.95 and 4 at 2.98 Å) [anticuboctahedron]", "Au1": "8 Au (2 at 2.88, 2 at 2.93 and 4 at 2.99 Å) and 4 Sc (2 at 2.88 and 2 at 2.95 Å) [anticuboctahedron]", "Au2": "8 Au at 2.88 to 2.99 Å and 4 Sc (1 at 2.88, 1 at 2.95 and 2 at 2.98 Å) [anticuboctahedron]"}, "lowest_mixture_of_other_formulas": [{"formula": "ScAu4", "space_group": "I4/m", "share_of_atoms": 0.625, "formation_energy_eV_per_atom": -0.582, "structure_is_from": "the Materials Project"}, {"formula": "ScAu2", "space_group": "I4/mmm", "share_of_atoms": 0.375, "formation_energy_eV_per_atom": -0.874, "structure_is_from": "the Materials Project"}], "energy_above_that_mixture_meV_per_atom": 10}, "structure": {"origin_choice": 2, "cell": {"a": 4.854, "b": 5.893, "c": 5.017}, "sites": [["Sc", "2a", 0.25, 0.25, 0.1545], ["Au", "2b", 0.25, 0.75, 0.1563], ["Au", "4e", 0.25, 0.502, 0.6619]], "relaxed_in": "r²SCAN", "before_relaxation": {"source": "a calculated one from the Materials Cloud three-dimensional crystals database, as copied in the data set Massive Atomic Diversity", "space_group": "Pmmn", "origin_choice": 2, "cell": {"a": 4.803, "b": 5.789, "c": 4.978}, "sites": [["Sc", "2a", 0.25, 0.25, 0.1553], ["Au", "2b", 0.25, 0.75, 0.1574], ["Au", "4e", 0.25, 0.502, 0.6619]]}}, "notes_on_the_results": {"notes": ["Learned potentials relaxed some other structures of this formula and put them higher, and DFT didn't calculate them, so one may still be lower. The nearest are in space groups P6_3/mmc and Fm-3m, and are estimated to lie about 55 and 70 meV per atom higher.", "The relaxed crystal is itself among the listed phases, one built by analogy with a form of LuAu₃.", "No lower state came from starting with parallel or opposed spins."]}, "run_times": {"relaxation_and_ground_state": ["Our DFT code, r²SCAN single point, 9 runs (8 atoms): from 4 s (216 k-points, light settings) to 2.1 min (216 k-points, spin-polarised, light settings) on 4 vCPUs (AMD EPYC), summing to 4.3 min.", "Our DFT code, r²SCAN single point, 4 runs (16 atoms, spin-polarised, light settings): from 11 s (108 k-points) to 34 s (120 k-points) on 16 vCPUs, summing to 75 s.", "Our DFT code, r²SCAN relaxation (8 atoms, 256 k-points, 6 steps): 19 s on 16 vCPUs (AMD EPYC).", "Our DFT code, r²SCAN single point with band energies (8 atoms, 300 k-points, bands at 270 k-points): 8 s on 16 vCPUs (AMD EPYC).", "Our DFT code, r²SCAN single point with density of states (8 atoms, 180 k-points, 1,440-point k-mesh for the density of states): 7 s on 16 vCPUs (AMD EPYC).", "Our DFT code, r²SCAN+SOC single point with density of states (8 atoms, 180 k-points, 1,440-point k-mesh for the density of states): 3.1 min on 16 vCPUs (AMD EPYC).", "Together these used 95 vCPU-minutes."]}}